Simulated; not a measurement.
{"formula": "NaPt2", "space_group": "Fd-3m", "property": "optical response and colour of a metal", "method": {"name": "r²SCAN", "program": "dft", "known_error": "In our tests on 21 metals, its reflectance near 633 nm missed the measured one by 4 percentage points in the median, but by 19 to 28 in copper, TiN and AuAl₂, and in an earlier test by 38 in VN."}, "notes": ["The spectrum is that of independent particles, without local fields or spin–orbit coupling. The free electrons' damping isn't calculated, but taken as 0.1 eV. The transitions between bands are smeared by 0.1 eV, and their lifetimes, which would smooth peaks and dips, are left out.", "A reflectance is a flat surface's at normal incidence, and the colour is that of its mirror reflection in daylight. They and ε are means over polarisations. The film is free-standing and has that mean ε, and the sunlight is AM1.5G. The sphere is far smaller than the wavelength, and a value for a range is a mean over photon energy.", "The lowest plasmon is taken as the first energy at which ε₁ rises through zero with an ε₂ under 2, or under 5 if that zero is sharp. The strongest peak of energy loss can lie far higher. Over 8 eV ε₁ often grazes zero, so the plasmon can be many eV wide, and another zero could have counted. Its energy hasn't been tested against measurement."], "structure": {"origin_choice": 2, "cell": {"a": 7.505}, "sites": [["Na", "8a", 0.125, 0.125, 0.125], ["Pt", "16d", 0.5, 0.5, 0.5]], "relaxed_in": "r²SCAN", "starting_structure": "a measured one from the Crystallography Open Database"}, "values": {"unscreened_plasma_energy_of_free_electrons_eV": 5.55, "lowest_plasmon_eV": 21.1, "interband_onset_eV": null, "reflectance_percent": {"450 nm": 64, "550 nm": 75, "633 nm": 74, "650 nm": 73}, "permittivity_at_633_nm": {"ε1": -21, "ε2": 27}, "interband_ε2": {"0.5 eV": 19, "0.75 eV": 49, "1 eV": 32, "1.25 eV": 31, "1.5 eV": 45, "2 eV": 24, "3 eV": 9.2, "5 eV": 3.4}, "plasmonic_quality_−ε1/ε2_at_633_nm": 0.77, "colour_CIELAB": {"L*": 89, "a*": -2, "b*": 7, "C*": 8}, "sunlight_absorbed_by_an_opaque_piece_percent": 30, "daylight_through_a_10_nm_film_percent": 21, "absorption_of_a_small_sphere_in_water_um2_per_um3": {"400 to 700 nm": 16, "700 to 1350 nm": 3.6}, "mean_interband_ε2_from_800_to_2500_nm": 37}, "ground_state": {"method": "r²SCAN", "program": "dft", "energy_above_hull_meV_per_atom": 0, "magnetic_order": "none"}, "notes_on_the_results": {"notes": ["The mean ε₁ first rises through zero at 1.29 eV, but with an ε₂ of 33 that is too damped to count as a plasmon. The lowest zero that is sharp, or has little loss, is the plasmon at 21.10 eV.", "Up to 8 eV, the mean ε₂ of the transitions between bands has local peaks of 56 at 0.8 eV and 46 at 1.6 eV. It is already over 1 at 0.3 eV, the lowest energy that is looked at, so no onset is given. A clear window, in which it stays under 1 just above the plasmon, is looked for only where the plasmon lies under 5 eV.", "The absorption of a small sphere of it in water has no strong, clear peak between 0.5 and 5 eV, but rises to 149 μm² per μm³ by 5 eV. The sphere's plasmon needs ε₁ near −3.5 and a small ε₂."]}, "run_times": {"this_property": ["r²SCAN single point with independent-particle optics (6 atoms, 8×8×8 k-mesh, 52 empty bands): 1.9 min on 4 vCPUs (AMD EPYC)."]}}